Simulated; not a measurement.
{"material": "amorphous AlN", "defect": "Cu in place of Al", "method": "These results are calculated by density functional theory, in the hybrid HSE06 unless a key names another functional. The film is modelled by 6 periodic cells, with no surface, which were chosen from 12 for a low energy and a wide gap. First the learned potential PET-MAD-S 1.6 quenched them from the melt at about 100 K/ps, with springs to keep hot anions from pairing. r²SCAN then aged each by keeping whichever of over 100 local disturbances lowered it, and r²SCAN+rVV10 relaxed it to zero stress. Plain r²SCAN then relaxed its atoms once more. Each site is a random Al atom of a cell. The film only relaxes about the defect, and isn't melted or annealed with it, so an impurity that was there during growth may be bonded otherwise. Our plane-wave PAW DFT code relaxed each charge at fixed volume and spin, first in r²SCAN (500 eV) from distorted starts and from the neighbouring charges' structures, and then in HSE06 (450 eV) from the best of those, at the k-point (¼, ¼, ¼), with Γ too for the band edges. Spin–orbit coupling and zero-point motion are left out. Charged cells have Kumagai and Oba's correction, and vertical levels that of Gake et al., both in our own code, with the film's dielectric constants from perturbation theory in r²SCAN, at Γ in one to three of its cells.", "known_error": "In our tests, mostly on vacancies, H and main-group guests in oxides and nitrides, a site's thermodynamic level in HSE06 moved by 0.05 eV in VASP at the same structures (root mean square), by 0.2 in a cell four times as large, and by 0.2 with 60% more starts, which moved a mean of six sites by 0.1. Most hardly moved, and a few by 1 eV or more. Those starts moved HSE06's vertical levels by 0.4 eV, and formation energies in both HSE06 and r²SCAN by 0.2, apart from two sites in Si₃N₄. Where we compared them, HSE06's gaps of such cells lay from about 1.5 eV under measured ones (SiO₂ and AlN) to about 1 over (Nb₂O₅), so whether a level near an edge is in a real film's gap isn't settled.", "check_against_measurements": "We found no measured level of an identified defect in an amorphous nitride. In HSE06, eleven vertical levels in amorphous oxides were 0.9 eV from measured absorption, photoemission and detrapping energies (root mean square), which misses our bar of 0.6, though an absorption also has the attraction that these leave out. The error in a change was 1.2 eV, against 2.1 for predicting none. HSE06's thermodynamic levels in two silicate glasses failed against redox potentials in melts: under 80% of pairs were in order, and changes were worse than predicting none. A melt compensates each charge and these cells don't, and the errors follow the defect's charge, by about 1 eV for each unit.", "definitions": "A level is the Fermi level at which two relaxed charges are equal in energy, whatever barrier lies between them. A vertical level keeps the atoms of its first charge, and has no attraction between electron and hole. Each method's edges are its own highest filled and lowest empty levels of the same cell with nothing added. They can be tail states, and they and the film's own traps can lie on the miscoordinated atoms that a fast quench leaves. U is the level at which a charge gains an electron less that at which it loses one. It is given only at sites where every carrier is on or beside the defect, and the spin on the Cu changes in both steps with no bond between anions made or broken, so its mean needn't be the difference of the mean levels. A carrier counts as spread if under about half of it lies in a sphere of 15 atoms' volume. So small a cell can't hold a shallow, hydrogen-like state. A state with no unpaired electron is spin-restricted. Each method has its own state of each charge, which is the lowest that it found, except that one with a spread carrier has to be 0.7 eV lower to count, and one with a carrier trapped elsewhere 0.5 eV. Charges that weren't tried can be lower, as the film itself can trap further carriers. A bond is any contact within 0.45 Å of the covalent radii's sum that no third atom bridges at over 80°. Formation energies have the Fermi level at the method's own valence edge, and exchange atoms with fcc Cu and fcc Al. They leave out what the glass itself gained, where undoing the defect shows a gain. If the Cu held all the change, its formal valence would be the charge plus 3. An atom's spin or share is that in its Voronoi cell.", "charges_tried": ["+1", "0", "−1", "−2"], "site": "4 of 6", "place_angstrom": [6.55, 5.11, 10.47], "bonds_of_the_Al_that_was_there_in_r2scan": "N at 1.94, N at 1.97, N at 2.01, N at 2.02, N at 2.16 Å", "the_host_cells_atoms_by_number_of_bonds_in_r2scan": {"Al": {"3": 1, "4": 46, "5": 7}, "N": {"3": 2, "4": 48, "5": 4}}, "structure_before_relaxing_made_from_the_r2scan_host": {"lattice_angstrom": [[10.64, 0.032, 0.076], [0.032, 10.43, -0.013], [0.077, -0.012, 10.576]], "positions_angstrom": {"Al1": [0.08, 3.07, 1.51], "Al2": [3.07, 3.38, 2.06], "Al3": [7.61, 7.32, 9.14], "Al4": [1.9, 0.42, 2.37], "Al5": [6.91, 9.7, 7.5], "Al6": [1.07, 4.01, 9.24], "Al7": [3.05, 5.89, 10.3], "Al8": [10.5, 1.34, 9.67], "Al9": [6.31, 9.8, 10.33], "Al10": [8.02, 2.43, 0.24], "Al11": [1.27, 5.25, 1.97], "Al12": [1.9, 6.52, 4.48], "Al13": [4.07, 3.33, 9.37], "Al14": [9.0, 4.56, 8.73], "Al15": [5.57, 10.04, 2.49], "Al16": [0.2, 6.33, 6.88], "Al17": [3.34, 9.03, 0.44], "Al18": [6.84, 1.03, 5.59], "Al19": [6.19, 1.98, 8.67], "Al20": [9.83, 1.32, 5.18], "Al21": [0.32, 9.42, 4.92], "Al22": [7.14, 7.57, 1.67], "Al23": [8.48, 9.58, 3.5], "Al24": [8.55, 4.41, 5.58], "Al25": [6.03, 8.56, 4.52], "Al26": [3.07, 5.5, 7.19], "Al27": [9.64, 6.77, 3.81], "Al28": [3.93, 2.73, 6.53], "Al29": [3.9, 0.07, 8.43], "Al30": [5.58, 2.26, 0.91], "Al31": [10.1, 0.77, 2.19], "Al32": [7.27, 4.97, 2.44], "Al33": [9.98, 9.31, 7.76], "Al34": [0.58, 8.18, 1.86], "Al35": [7.62, 2.28, 3.06], "Al36": [5.61, 3.94, 4.78], "Al37": [4.65, 7.67, 8.6], "Al38": [6.13, 4.9, 7.8], "Al39": [1.31, 8.48, 9.44], "Al40": [1.56, 1.09, 7.09], "Al41": [4.76, 6.52, 5.56], "Al42": [9.36, 9.02, 0.22], "Al43": [3.12, 8.49, 3.56], "Al44": [0.72, 3.85, 6.39], "Al45": [4.42, 5.67, 2.53], "Al46": [8.21, 7.48, 5.93], "Al47": [4.45, 10.44, 5.56], "Al48": [2.36, 1.4, 10.29], "Al49": [4.65, 2.03, 3.53], "Al50": [9.65, 6.08, 0.57], "Al51": [1.67, 2.32, 4.13], "Al52": [2.36, 8.47, 6.65], "Al53": [8.63, 2.49, 7.47], "N54": [3.01, 5.25, 1.38], "N55": [9.71, 9.47, 2.03], "N56": [10.6, 0.18, 6.51], "N57": [4.95, 9.48, 0.95], "N58": [7.79, 4.22, 7.28], "N59": [4.72, 4.62, 6.38], "N60": [1.64, 5.47, 5.97], "N61": [10.68, 4.83, 8.02], "N62": [0.83, 1.36, 0.94], "N63": [3.75, 7.24, 6.98], "N64": [3.74, 6.7, 3.94], "N65": [1.8, 8.37, 4.89], "N66": [5.96, 6.11, 1.59], "N67": [8.29, 8.37, 7.62], "N68": [3.0, 1.65, 3.05], "N69": [4.53, 3.91, 3.27], "N70": [0.29, 4.58, 0.42], "N71": [9.78, 2.97, 5.95], "N72": [6.18, 9.81, 5.86], "N73": [5.14, 1.95, 5.31], "N74": [9.07, 2.22, 1.83], "N75": [2.22, 9.07, 2.0], "N76": [7.67, 8.48, 10.61], "N77": [9.43, 6.05, 5.59], "N78": [1.22, 3.64, 2.88], "N79": [6.49, 6.97, 5.33], "N80": [6.93, 3.66, 1.12], "N81": [2.08, 2.57, 5.98], "N82": [2.85, 4.7, 8.9], "N83": [5.98, 6.44, 8.87], "N84": [4.34, 1.9, 8.16], "N85": [7.38, 3.95, 4.11], "N86": [0.79, 7.99, 7.64], "N87": [1.35, 2.11, 8.81], "N88": [9.18, 2.68, 9.31], "N89": [6.01, 1.41, 2.54], "N90": [8.37, 5.76, 9.91], "N91": [7.35, 1.2, 7.38], "N92": [10.2, 10.01, 9.45], "N93": [0.72, 6.65, 3.0], "N94": [8.64, 6.3, 2.25], "N95": [5.84, 3.79, 9.25], "N96": [2.64, 10.11, 9.72], "N97": [5.47, 9.42, 8.65], "N98": [0.48, 0.73, 3.77], "N99": [3.13, 7.59, 9.82], "N100": [10.71, 7.64, 0.24], "N101": [6.7, 1.21, 10.29], "N102": [3.04, 10.24, 6.79], "N103": [3.68, 2.52, 0.43], "N104": [9.35, 8.5, 4.69], "N105": [8.22, 0.94, 4.32], "N106": [6.93, 8.87, 2.96], "N107": [4.47, 9.58, 3.95], "Cu108": [6.55, 5.11, 10.47]}}, "gap_in_hse06_ev": 3.6, "gap_in_r2scan_ev": 2.86, "levels": [{"charges": "+1/0", "above_valence_edge_in_hse06_ev": 0.61, "below_conduction_edge_in_hse06_ev": 2.99, "above_valence_edge_in_r2scan_ev": 0.17, "notes_on_hse06": ["Here the spin changes on the atoms beside the Cu, and hardly on the Cu itself."]}, {"charges": "0/−1", "above_valence_edge_in_hse06_ev": 1.51, "below_conduction_edge_in_hse06_ev": 2.09, "above_valence_edge_in_r2scan_ev": 1.29}, {"charges": "−1/−2", "above_valence_edge_in_hse06_ev": 2.88, "below_conduction_edge_in_hse06_ev": 0.72, "above_valence_edge_in_r2scan_ev": 2.24}], "vertical_levels": [{"from_charge": "+1", "to_charge": "0", "above_valence_edge_in_hse06_ev": 1.43, "below_conduction_edge_in_hse06_ev": 2.18}, {"from_charge": "0", "to_charge": "−1", "above_valence_edge_in_hse06_ev": 2.27, "below_conduction_edge_in_hse06_ev": 1.33}, {"from_charge": "−1", "to_charge": "0", "above_valence_edge_in_hse06_ev": 0.75, "below_conduction_edge_in_hse06_ev": 2.85}, {"from_charge": "−1", "to_charge": "−2", "above_valence_edge_in_hse06_ev": 4.07, "below_conduction_edge_in_hse06_ev": -0.47, "notes_on_hse06": ["Here it lies within the conduction band."]}, {"from_charge": "−2", "to_charge": "−1", "above_valence_edge_in_hse06_ev": 1.64, "below_conduction_edge_in_hse06_ev": 1.96}], "u_by_charge_in_hse06_ev": {"−1": 1.37}, "gained_by_the_glass_itself_in_hse06_ev": 0.15, "gained_by_the_glass_itself_in_r2scan_ev": 0.15, "states_in_hse06": [{"charge": "+1", "unpaired_electrons": 1, "carriers": "on or beside the defect", "lowest_of_the_charges_tried_at_fermi_levels": "below 0.61 eV", "formation_energy_in_r2scan_ev": 4.28, "correction_included_in_hse06_ev": 0.24, "bonds_of_the_added_Cu": "N at 1.82, N at 1.96, N at 2.05, N at 2.13, N at 2.32 Å", "atoms_with_most_spin": [{"atom": "N80", "spin": 0.77, "from_the_added_atom_angstrom": 1.8, "bonds": "Cu at 1.82, Al at 1.87, Al at 1.89 Å"}, {"atom": "N90", "spin": 0.18, "from_the_added_atom_angstrom": 2.3, "bonds": "Al at 1.78, Al at 1.82, Al at 1.84, Cu at 2.32 Å"}], "other_minima": [{"uncorrected_energy_over_this_in_hse06_ev": 0.32, "unpaired_electrons": 1, "carriers": "some trapped elsewhere in the film"}], "unpaired_electrons_tried_in_either_method": [1, 3], "starts": {"HSE06": 4, "r²SCAN": 21}, "largest_force_ev_per_angstrom": 0.036, "relaxed_positions_of_atoms_that_moved_over_0.15_angstrom": {"Al30": [5.13, 1.42, 0.82], "N57": [4.88, 9.94, 0.91], "N66": [5.96, 6.2, 1.72], "N80": [7.15, 3.99, 0.97], "N90": [8.53, 5.87, 9.84], "Cu108": [6.41, 5.18, 10.46]}}, {"charge": "0", "unpaired_electrons": 0, "carriers": "on or beside the defect", "lowest_of_the_charges_tried_at_fermi_levels": "above 0.61 eV and below 1.51 eV", "formation_energy_in_r2scan_ev": 4.45, "bonds_of_the_added_Cu": "N at 1.89, N at 1.92, N at 2.05, N at 2.09 Å", "other_minima": [{"uncorrected_energy_over_this_in_hse06_ev": 0.5, "unpaired_electrons": 2}], "unpaired_electrons_tried_in_either_method": [0, 2], "starts": {"HSE06": 2, "r²SCAN": 18}, "largest_force_ev_per_angstrom": 0.01, "relaxed_positions_of_atoms_that_moved_over_0.15_angstrom": {"Al22": [6.55, 7.89, 1.44], "N57": [5.11, 9.2, 1.0], "N80": [6.82, 3.74, 1.05], "N90": [8.59, 5.88, 9.79], "N94": [8.94, 5.94, 2.29], "Cu108": [6.3, 5.12, 10.49]}}, {"charge": "−1", "unpaired_electrons": 1, "carriers": "on or beside the defect", "lowest_of_the_charges_tried_at_fermi_levels": "above 1.51 eV and below 2.88 eV", "formation_energy_in_r2scan_ev": 5.74, "correction_included_in_hse06_ev": 0.11, "bonds_of_the_added_Cu": "N at 1.99, N at 2.03, N at 2.09, N at 2.23 Å", "atoms_with_most_spin": [{"atom": "Cu108", "spin": 0.57}, {"atom": "N80", "spin": 0.13, "from_the_added_atom_angstrom": 2.0, "bonds": "Al at 1.86, Al at 1.90, Al at 1.91, Cu at 2.03, Al at 2.36 Å"}], "unpaired_electrons_tried_in_either_method": [1], "starts": {"HSE06": 1, "r²SCAN": 16}, "largest_force_ev_per_angstrom": 0.006, "relaxed_positions_of_atoms_that_moved_over_0.15_angstrom": {"Al22": [6.54, 7.89, 1.46], "N57": [5.11, 9.2, 1.0], "N66": [5.97, 6.19, 1.75], "N90": [8.59, 5.89, 9.79], "N94": [8.94, 5.96, 2.3], "Cu108": [6.33, 5.13, 10.54]}}, {"charge": "−2", "unpaired_electrons": 0, "carriers": "on or beside the defect", "lowest_of_the_charges_tried_at_fermi_levels": "above 2.88 eV", "formation_energy_in_r2scan_ev": 7.98, "correction_included_in_hse06_ev": 0.55, "bonds_of_the_added_Cu": "N at 2.00, N at 2.01, N at 2.39, N at 2.45, Al at 2.69 Å", "unpaired_electrons_tried_in_either_method": [0, 2], "starts": {"HSE06": 1, "r²SCAN": 17}, "largest_force_ev_per_angstrom": 0.029, "relaxed_positions_of_atoms_that_moved_over_0.15_angstrom": {"Al7": [3.39, 5.83, 10.33], "Al22": [6.54, 7.88, 1.44], "Al35": [7.56, 2.38, 2.93], "N57": [5.11, 9.19, 0.98], "N66": [5.92, 6.19, 1.77], "N80": [6.95, 3.53, 1.34], "N83": [6.05, 6.58, 8.56], "N90": [8.6, 5.91, 9.77], "N94": [8.89, 6.0, 2.28], "Cu108": [5.99, 5.22, 10.6]}}]}